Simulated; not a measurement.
{"formula": "Si2ON2", "space_group": "Cmc2_1", "property": "a dopant's or impurity's charge states, levels and formation energy", "of": {"defect": "Y on Si's site"}, "series": ["Guests on Si's site in Si2ON2 (Cmc2_1)", "Y on Si's site in different crystals"], "results": {"r²SCAN": {"method": {"name": "r²SCAN supercell at one k-point, searched from several starting structures in PBEsol, corrected for its size, and set against HSE06's band edges, with the energies of the states that are stable or nearly so from a larger supercell of 160 atoms", "program": "VASP 6.6.1 for the supercells and the alignment of the band edges, and our DFT code for the host's permittivities, gap in HSE06 and competing phases, with our own scripts for the search, the relaxations and the size correction", "known_error": "As it's run here, 23 levels of single acceptors were 0.20 eV from measured ones on average, or 48% of their mean depth, and mostly too deep. It gave no value for 1 more, which may be the harder ones. The tests of the method as it's run here weren't blind: the calculation, and our rules for which values count, were refined after results on those cases had been seen, though nothing was fitted to them. With earlier builds and no larger supercell, a blind test missed our pass mark on 15 acceptors, whose depths were 0.20 eV from measured ones on average (75% of the mean depth), and mostly too large. Localised holes have come out as much as 0.8 eV too deep, which for Zn in Ga₂O₃ was 108% of the measured depth. Formation energies were checked only for 8 interstitial 3d metals in Si, and were 0.43 eV (16%) from measured ones on average, and mostly too low.", "formation_energies": "They are VASP's, all lowered by 0.07 eV, which is our DFT code's difference from it on single points at a charge of −1, each with its own elements. That is because VASP's PAW files here are lighter."}, "values": {"host_band_gap_in_HSE06_eV": 6.62, "stable_charges": [3, 0, -1], "transition_levels": [{"charges": "+3/0", "above_valence_band_eV": null, "below_conduction_band_eV": null}, {"charges": "0/-1", "rests_on": "the carrier's orbital in the distorted cell without it, which avoids self-interaction", "above_valence_band_eV": 1.63, "below_conduction_band_eV": 4.98, "kind": "hole localised at the defect"}], "formation_energy_with_fermi_level_at_valence_band_top_eV": {"+3": 4.26, "+2": 5.32, "+1": 5.86, "0": 5.5, "-1": 7.13}, "formation_energy_with_fermi_level_in_mid_gap_eV": 3.83, "growth_for_these_energies": {"favours_the_defect": "most", "chemical_potentials_from_elements_at_0_K_eV": {"Y": -4.18, "Si": -1.6}, "in_equilibrium_with": ["N₂ gas at 1000 K and 1 bar", "solid Si₃N₄ from the Materials Project", "solid Y₂SiO₅ from the Materials Project"]}, "unpaired_electrons": {"+3": 0, "0": 1, "-1": 0}, "capture_of_a_carrier": {"charge_before": 0, "captures": "electron", "zero_phonon_line_eV": 4.98, "relaxation_energy_eV": 1.23, "mean_phonon_energy_meV": 77, "huang_rhys_factor": null, "classical_barrier_to_nonradiative_capture_eV": 2.86, "emission_peak_if_radiative_eV": 3.75, "emission_width_at_300_K_eV": 0.76}}, "bader_charges": {"method": "Bader's partition of r²SCAN's density in our DFT code, on VASP's structures and spins, in units of e. They are usually much smaller than formal charges.", "by_the_cell's_charge": {"+3": {"guest": 2.18, "atom_that_it_replaces": 3.26, "nearest_neighbours": [{"element": "O", "count": 2, "mean_charge": -1.6, "in_the_perfect_crystal": -1.7}, {"element": "N", "count": 2, "mean_charge": -2.32, "in_the_perfect_crystal": -2.41}]}, "−1": {"guest": 2.11, "atom_that_it_replaces": 3.26, "nearest_neighbours": [{"element": "O", "count": 1, "mean_charge": -1.58, "in_the_perfect_crystal": -1.7}, {"element": "N", "count": 3, "mean_charge": -2.31, "in_the_perfect_crystal": -2.41}]}}}, "second_code": {"method": "Our DFT code repeated the stable states in r²SCAN as single points on VASP's structures and spins, with its own PAW files and its own energies of the elements. It then searched each for a lower electronic state, with the spin free and the atoms held. The structures, the band edges, any change in a larger supercell and any hydrogen-like estimate are taken from the first calculation, so those aren't checked. For a localised carrier only the closed shell at its structure was repeated, since its energy is taken from that.", "levels_above_valence_band": {"(0/−1)": {"VASP_eV": 1.63, "dft_eV": 1.61, "difference_as_percent_of_the_gap": -0.3}}, "formation_energy_from_the_elements_in_mid_gap": {"VASP_eV": 1.32, "dft_eV": 1.25, "difference_as_percent": -5.3}, "search_by_charge": {"+3": "It found no state more than 0.05 eV lower.", "−1": "It found no state more than 0.05 eV lower."}}}, "HSE06": {"method": {"name": "HSE06 supercell at one k-point, with the atoms relaxed from where r²SCAN left them after a search in PBEsol, and corrected for its size, with r²SCAN's changes of energy in a larger supercell of 160 atoms", "program": "Our DFT code, after the semilocal runs in VASP 6.6.1, with our own scripts for the search, the relaxations and the size correction", "known_error": "As it's run here, 22 levels of single acceptors were 0.12 eV from measured ones on average, or 29% of their mean depth. It gave no value for 2 more, which may be the harder ones. The tests of the method as it's run here weren't blind: the calculation, and our rules for which values count, were refined after results on those cases had been seen, though nothing was fitted to them. It usually binds a localised hole less deeply than the study in r²SCAN does."}, "values": {"host_band_gap_eV": 6.6, "stable_charges": [3, 0, -1], "transition_levels": [{"charges": "+3/0", "above_valence_band_eV": 0.62, "below_conduction_band_eV": 5.97}, {"charges": "0/-1", "above_valence_band_eV": 1.0, "below_conduction_band_eV": 5.59}], "capture_of_a_carrier": {"charge_before": 0, "captures": "electron", "zero_phonon_line_eV": 5.59, "relaxation_energy_eV": 1.43, "mean_phonon_energy_meV": 79, "huang_rhys_factor": null, "classical_barrier_to_nonradiative_capture_eV": 3.04, "emission_peak_if_radiative_eV": 4.17, "emission_width_at_300_K_eV": 0.83}}}, "DD-RSH-CAM": {"method": {"name": "DD-RSH-CAM supercell at one k-point, with the atoms relaxed from where r²SCAN left them after a search in PBEsol, and corrected for its size, with r²SCAN's changes of energy in a larger supercell of 160 atoms", "program": "Our DFT code, after the semilocal runs in VASP 6.6.1, with our own scripts for the search, the relaxations and the size correction", "known_error": "As it's run here, 20 levels of single acceptors were 0.53 eV from measured ones on average, or 122% of their mean depth, and mostly too deep. We count that as a miss. It gave no value for 4 more, which may be the harder ones. The tests of the method as it's run here weren't blind: the calculation, and our rules for which values count, were refined after results on those cases had been seen, though nothing was fitted to them. Localised holes have come out over 1 eV too deep, which for Li in MgO is over 150% of the measured depth."}, "values": {"host_band_gap_eV": 8.13, "stable_charges": [3, 0, -1], "transition_levels": [{"charges": "+3/0", "above_valence_band_eV": 1.49, "below_conduction_band_eV": 6.64}, {"charges": "0/-1", "above_valence_band_eV": 2.12, "below_conduction_band_eV": 6.01}], "capture_of_a_carrier": {"charge_before": 0, "captures": "electron", "zero_phonon_line_eV": 6.01, "relaxation_energy_eV": 1.49, "mean_phonon_energy_meV": 82, "huang_rhys_factor": null, "classical_barrier_to_nonradiative_capture_eV": 3.44, "emission_peak_if_radiative_eV": 4.52, "emission_width_at_300_K_eV": 0.86}}}}, "agreement": "The functionals r²SCAN, HSE06 and DD-RSH-CAM agree that this defect can turn positive (a donor level) or negative (an acceptor level), and that it is stable at a charge of +3, 0 and −1. A level counts here however deep it is, and needn't dope the crystal. Of the levels that can be compared, (0/−1) differs most: r²SCAN, HSE06 and DD-RSH-CAM put it 25%, 15% and 26% of the way up their gaps, and differ by 11% of the gap. Levels that aren't settled in r²SCAN are left out of this comparison, and may differ more. These results aren't independent: the hybrids start from r²SCAN's structures and spins, or from each other's, and try no other charge, and r²SCAN takes HSE06's band edges.", "formation_energy_from_the_elements_in_mid_gap": {"about": "The guest comes from its element at 0 K, and any atom that it replaces returns to its own, so no compound limits their chemical potentials. The Fermi level is in the middle of HSE06's gap, and each method has its own lowest charge there. The elements have r²SCAN's structures and magnetic orders in each method, but for weak moments and moves worth under 0.05 eV, and any change that r²SCAN found in a larger supercell is added in each. Unless it's noted otherwise, the r²SCAN and rev-vdW-DF2 values are VASP's, shifted by our DFT code's difference from it on single points in r²SCAN. The HSE06 value comes from the same code and supercells as its levels, with no dispersion forces. The rev-vdW-DF2 value comes from single points in VASP on r²SCAN's structures and spins, at each charge within 0.5 eV of the lowest in r²SCAN. HSE06's and rev-vdW-DF2's formation energies haven't been checked against measurements. HSE06's value rests on elemental Y, and a hybrid is poorly suited to a metal with partly filled d bands.", "r²SCAN": {"program": "VASP, shifted towards our DFT code", "charge": -1, "energy_eV": 1.25}, "HSE06": {"program": "our DFT code", "charge": -1, "energy_eV": 1.28, "by_charge_with_fermi_level_at_valence_band_top_eV": {"+3": 1.71, "0": 3.58, "−1": 4.58}}, "rev-vdW-DF2": {"program": "VASP, shifted towards our DFT code", "charge": -1, "energy_eV": 1.01}, "agreement": {"on_the_sign": "they agree", "spread_eV": 0.27, "spread_as_percent_of_the_mean_size": 23}}, "explaining_quantities": {"about": "These are for the first supercell, and the charges that came out stable, except those whose energy is only an estimate. Each functional relaxes from the last one's structure, and stops once it's predicted to gain under 8 meV more (16 in r²SCAN, after its first step), so distances may be a few hundredths of an Å off its own minimum, or still the last one's. One k-point can split bonds that should be equal, by as much as 6% for a soft centre in a narrow gap, and so a splitting of that size doesn't show a real distortion. A guest's move off its site may be false too. Orbitals are Kohn–Sham ones at the supercell's one k-point, which misses the band edges, and count from that functional's own valence-band top with no correction for the cell's charge, so they aren't transition levels. The nearest atoms needn't all be bonded.", "host_band_edges_on_r²SCAN's_structure_with_the_mean_potentials_aligned": {"r²SCAN": {"valence_band_top_eV": 0.0, "conduction_band_bottom_eV": 5.63}, "HSE06": {"valence_band_top_eV": -0.72, "conduction_band_bottom_eV": 5.9}}, "host_static_permittivity_in_r²SCAN_principal_values": [5.4, 6.1, 6.5], "r²SCAN": {"moments_and_shares": "within VASP's atomic spheres", "nearest_atoms_of_the_replaced_atom_Å": {"O": [1.62], "N": [1.72, 1.72, 1.73]}, "by_charge": {"+3": {"nearest_atoms_Å": {"O": [2.09, 2.43], "N": [2.21, 2.47]}, "guest_off_its_site_Å": 2.48, "largest_move_of_a_host_atom_Å": 1.35, "the_cell's_moment_μB": 0, "highest_filled_orbital": {"eV": 0.24, "percent_on_the_guest": 2}, "lowest_empty_orbital": {"eV": 2.04, "percent_on_the_guest": 0}}, "0": {"nearest_atoms_Å": {"O": [2.04], "N": [2.15, 2.17, 2.51]}, "guest_off_its_site_Å": 0.88, "largest_move_of_a_host_atom_Å": 0.81, "percent_of_the_trapped_carrier_on_the_guest": 2}, "-1": {"nearest_atoms_Å": {"O": [2.05], "N": [2.13, 2.17, 2.2]}, "guest_off_its_site_Å": 0.4, "largest_move_of_a_host_atom_Å": 0.87, "the_cell's_moment_μB": 0, "highest_filled_orbital": {"eV": 0.25, "percent_on_the_guest": 8}, "lowest_empty_orbital": {"eV": 6.06, "percent_on_the_guest": 23}}}}, "HSE06": {"moments_and_shares": "Hirshfeld's and Voronoi's, in our DFT code", "nearest_atoms_of_the_replaced_atom_Å": {"O": [1.62], "N": [1.72, 1.72, 1.73]}, "by_charge": {"+3": {"nearest_atoms_Å": {"O": [2.06, 2.42], "N": [2.2, 2.46]}, "guest_off_its_site_Å": 2.47, "largest_move_of_a_host_atom_Å": 1.37, "the_cell's_moment_μB": 0, "highest_filled_orbital": {"eV": 0.2, "percent_on_the_guest": 1}, "lowest_empty_orbital": {"eV": 3.34, "percent_on_the_guest": 0}}, "0": {"nearest_atoms_Å": {"O": [2.03], "N": [2.15, 2.16, 2.5]}, "guest_off_its_site_Å": 0.86, "largest_move_of_a_host_atom_Å": 0.79, "the_cell's_moment_μB": 1, "moment_on_the_guest_μB": 0.01, "highest_filled_orbital": {"eV": 0.17, "percent_on_the_guest": 1}, "lowest_empty_orbital": {"eV": 2.03, "percent_on_the_guest": 1}}, "-1": {"nearest_atoms_Å": {"O": [2.03], "N": [2.12, 2.15, 2.18]}, "guest_off_its_site_Å": 0.39, "largest_move_of_a_host_atom_Å": 0.83, "the_cell's_moment_μB": 0, "highest_filled_orbital": {"eV": 0.2, "percent_on_the_guest": 2}, "lowest_empty_orbital": {"eV": 7.04, "percent_on_the_guest": 6}}}}, "DD-RSH-CAM": {"moments_and_shares": "Hirshfeld's and Voronoi's, in our DFT code", "nearest_atoms_of_the_replaced_atom_Å": {"O": [1.61], "N": [1.72, 1.72, 1.73]}, "by_charge": {"+3": {"nearest_atoms_Å": {"O": [2.05, 2.47], "N": [2.2, 2.49]}, "guest_off_its_site_Å": 2.47, "largest_move_of_a_host_atom_Å": 1.42, "the_cell's_moment_μB": 0, "highest_filled_orbital": {"eV": 0.14, "percent_on_the_guest": 1}, "lowest_empty_orbital": {"eV": 5.35, "percent_on_the_guest": 0}}, "0": {"nearest_atoms_Å": {"O": [2.01], "N": [2.14, 2.16, 2.48]}, "guest_off_its_site_Å": 0.82, "largest_move_of_a_host_atom_Å": 0.79, "the_cell's_moment_μB": 1, "moment_on_the_guest_μB": 0.01, "highest_filled_orbital": {"eV": 0.16, "percent_on_the_guest": 1}, "lowest_empty_orbital": {"eV": 4.15, "percent_on_the_guest": 1}}, "-1": {"nearest_atoms_Å": {"O": [2.01], "N": [2.12, 2.14, 2.17]}, "guest_off_its_site_Å": 0.38, "largest_move_of_a_host_atom_Å": 0.82, "the_cell's_moment_μB": 0, "highest_filled_orbital": {"eV": 0.21, "percent_on_the_guest": 1}, "lowest_empty_orbital": {"eV": 8.61, "percent_on_the_guest": 4}}}}}, "structure": {"host": {"relaxed_in": "r²SCAN", "relaxed_by": "our DFT code", "cell": {"a": 8.885, "b": 5.501, "c": 4.856}, "sites": [["Si", "8b", 0.1768, 0.1507, 0], ["O", "4a", 0, 0.2111, 0.0515], ["N", "8b", 0.2182, 0.1241, 0.6551]], "starting_structure": "a measured one from the Crystallography Open Database"}, "defect_in_r²SCAN": {"supercell_vectors_Å": [[8.885, -5.501, 0.0], [-8.885, -5.501, 0.0], [0.0, -5.501, -9.712]], "the_16_nearest_atoms_from_the_guest_by_charge_Å": {"+3": [["O", -0.35, -0.59, 1.97], ["N", 1.82, -1.24, -0.11], ["O", -0.23, 2.37, -0.45], ["N", -2.15, -1.2, 0.09], ["N", 2.18, 1.46, 0.07], ["O", -0.14, -0.7, -2.65], ["Si", -1.89, -1.07, 1.85], ["Si", 2.81, -0.06, -0.69], ["O", -0.17, -2.88, -0.42], ["N", -2.6, 1.48, 0.11], ["Si", 1.34, 2.74, -0.73], ["Si", 1.42, -2.73, -0.74], ["Si", -3.09, 0.01, -0.68], ["Si", -1.76, -2.73, -0.67], ["N", 2.4, 0.16, -2.36], ["Si", -1.84, 2.79, -0.69]], "0": [["O", -1.58, -0.02, 1.29], ["N", 1.27, -0.87, -1.51], ["N", 1.64, 0.72, 1.22], ["N", 0.71, -2.13, 1.14], ["N", 1.32, 1.88, -1.23], ["Si", 1.89, 2.17, 0.42], ["O", -0.96, -2.25, -1.63], ["Si", 1.99, 0.48, -2.11], ["Si", -2.95, -0.5, 0.63], ["Si", 0.62, -2.25, -2.08], ["N", -3.01, -0.63, -1.11], ["Si", 1.87, 0.52, 2.85], ["O", -1.11, 2.83, -1.73], ["Si", 0.45, -2.2, 2.85], ["N", 0.91, 3.39, 1.18], ["Si", 1.71, -3.34, 0.38]], "-1": [["O", -1.84, 0.65, 0.64], ["N", 0.82, -0.48, -1.91], ["N", 1.67, 1.08, 0.88], ["N", 0.43, -1.99, 0.83], ["N", 1.2, 2.27, -1.6], ["Si", 1.74, 2.53, 0.06], ["Si", 1.69, 0.8, -2.45], ["Si", 0.33, -1.96, -2.45], ["Si", -3.15, -0.11, 0.17], ["Si", 0.26, -1.94, 2.48], ["Si", 1.75, 0.83, 2.52], ["O", -1.26, -2.12, -2.09], ["N", 0.72, -0.42, 3.19], ["Si", 1.47, -3.03, 0.05], ["N", -3.29, -0.36, -1.55], ["N", -3.2, -1.71, 0.86]]}}}, "notes": {"on all the methods": ["Charges from +3 to −1 were calculated, in a supercell of 80 atoms whose images lie 10.4 Å apart. There, at one mean-value k-point, away from Γ, VASP relaxed 67 defect structures with PBEsol, and then, with r²SCAN, the best at each charge that the defect held. A relaxation stops, often at its first step in the second functional, once it is predicted to gain under 4 meV more in the first or 8 meV in the second (16 after its first step), and that gain is counted. One that runs out of steps may have up to 50 meV left. The size correction (after Kumagai and Oba) uses a static permittivity of 5.4 to 6.5 by axis. Of the structures in PBEsol, 16 began from random distortions, at charges of +3 and −1, and one of these came to no usable end. Where PBEsol left other forms near the best there, the lowest few were relaxed in r²SCAN too. Last, nine in PBEsol began from the best structure of a nearby charge. That stage found no clearly lower state that is counted. Since the first supercell's size can decide between close structures, one more of them, at a charge of −1, was relaxed in r²SCAN in a larger one too. No clearly lower state came of that.", "At a charge of +1 at least one starting structure didn't settle, or moved atoms too far out for this cell, and is left out.", "At a charge of +3 it has moved so far that it is really an interstitial beside a vacancy.", "This Y has no valence electron left to give once the defect's charge is −1, so at +3 the further holes are on the host's atoms.", "Only the nearest neighbours are listed, so longer bonds may be left out.", "Every value leaves out spin–orbit coupling, which in r²SCAN hardly changes the host's gap.", "The host was relaxed with its symmetry kept. On a coarser k-mesh that both codes took, VASP's gap with the supercell's PAW files differs from our DFT code's in HSE06 by +0.005 eV (+0.1%), and in DD-RSH-CAM by +0.015 eV (+0.2%).", "DD-RSH-CAM's share of exact exchange comes from the electronic permittivity in r²SCAN, and wasn't made self-consistent. Fitted to the screening in the random-phase approximation on r²SCAN's bands, its inverse range is 1.41 Å⁻¹.", "The search can still miss a lower structure. In 91 settled defects of a random sample, twelve further random starting structures at each charge that they held lowered the least energy at some Fermi level by over 0.1 eV in 11, in r²SCAN's first supercell. The median of those falls was 0.4 eV (17% of the gap), and the largest 1.9 eV. Counting unstable charges too, 27 of 424 states fell by over 0.1 eV. This record's values include no such further random structures.", "To scale any error here, 0.1 eV is 1.5% of this crystal's gap in HSE06. The tests and other runs of ours that the methods' notes cite mostly used earlier builds of the programs."], "on r²SCAN": ["Aligned by the mean electrostatic potential, HSE06's valence-band top lies 0.72 eV below r²SCAN's, and its conduction-band bottom 0.27 eV above r²SCAN's, whose gap is 5.63 eV with the supercell's settings. Unless it is said below, a deep level stays put while those edges move, so its depth changes by that edge's shift.", "With r²SCAN, VASP also relaxed the states that are stable or nearly so in a larger supercell, of 160 atoms whose images lie 13.2 Å apart, and corrected them likewise. That changed their energies by −0.03 eV at +3, −0.02 eV at +2, +0.04 eV at +1, +0.01 eV at 0 with the hole trapped, +0.01 eV at 0 with the hole trapped in another way and −0.13 eV at −1. The results include those changes, while the structures are the first cell's. Any other charge takes the change of the nearest one that was repeated without a trapped carrier. Counting from the valence-band top, the first cell alone gave (+3/0) unsettled at 0.40 eV; (0/−1) at 1.77 eV. A still larger cell might move (0/−1) and the formation energy by up to as much again, either way.", "The level (+3/0) isn't settled, since if the localised hole comes out too deep, it comes out too near the valence band. The crossing (+3/−1) doesn't depend on that, and lies 0.72 eV above the valence-band top. At the level (0/−1) the hole is localised on a single N (one with 2 Si and 1 Y neighbours). Its energy is taken from the orbital that it empties, in the distorted cell with that orbital filled, since r²SCAN would spread it out, and moves with the valence-band top from r²SCAN to HSE06.", "At a charge of −1, it has 1 O at 2.05 Å and 3 N at 2.13 to 2.20 Å, where Si had 1 O at 1.62 Å and 3 N at 1.72 Å, and lies 0.4 Å off the site, and one O atom has moved 0.9 Å away from the defect's site. At a charge of +3, it has 2 O at 2.09 to 2.43 Å and 2 N at 2.21 to 2.47 Å, where Si had 1 O at 1.62 Å and 3 N at 1.72 Å (of which 2 N are now 3.88 to 4.15 Å away), and lies 2.5 Å off the site, and one N atom has moved 1.3 Å off its site, and two N have formed a bond of 1.25 Å. At a charge of 0 the defect has the localised hole. 76% of its orbital is on one N. The N's 2 bonds to Si, of 1.66 Å, lengthen by 0.08 Å, and its bond to Y, of 2.20 Å, lengthens by 0.32 Å.", "At a charge of 0 the defect can capture an electron from the conduction-band bottom, which frees 4.98 eV. The atoms then move, by 6.1 amu^½ Å in mass-weighted distance, and give 1.23 eV to phonons, so the emission peaks at 3.75 eV. That relaxation includes its change of −0.03 eV from the first supercell to the larger one in r²SCAN, since that cell changed the two charges' energies unequally. Of the first supercell's 1.26 eV, 0.31 eV is the correction for the cell's size, mostly for the ions' polarisation beyond it. The motion and its forces are only those within the cell. By the forces that set off that motion, the phonons' mean energy is 77 meV. That makes the band 0.73 eV wide at half its height in the cold, and 0.76 eV at 300 K. The two states' parabolas cross 2.9 eV up, which is the classical barrier to capture without light. Any error in HSE06's gap passes into these energies. Stiff modes rule the phonons' mean energy, and far softer ones the atoms' motion, so that Huang–Rhys factor can't be trusted. The electron is taken from its band's edge, though by this method it first traps itself in this crystal, by perhaps 0.17 eV, which would lower the zero-phonon line by as much. In our tests of an earlier version of this method in GaN, emission peaks were 0.15 to 0.9 eV too low, or 4 to 26% of its gap.", "By this method a hole also traps itself in the perfect crystal, by 0.26 eV, so no more than the rest of its depth binds it to the defect.", "These numbers aren't settled, and are only for information. Counted from the valence-band top, the runs put the level (+3/0) at 0.41 eV.", "N₂ and O₂ are taken as no richer than at 1000 K and 1 bar, and all else is at 0 K.", "The supercell's shape and volume were held, and the strain around this Y reaches its images, so the formation energies may be too high or too low.", "The size correction reaches 2.3 eV in the first supercell, so the energy at a charge of +3 is less sure. Where Y has a partly filled d shell, its levels are less sure, since r²SCAN misplaces such a shell. HSE06 often makes so wide a gap too narrow, by a few tenths of an eV or, in the widest, by over 2 eV, so levels may lie further from one edge or both than is given, and one just inside the true gap may be missed. The edges' error also passes into the formation energies of charged states, and of those with a shallow or localised carrier.", "The chemical potentials rest on energies at 0 K in r²SCAN, by our DFT code, of the elements, the host and any competing phases, each relaxed within its symmetry and searched for lower magnetic states in small cells. Those phases were picked from lists of known and predicted crystals by earlier calculations and learned potentials' estimates, so one may have been missed. Unmeasured cells that seem to be only the host with a little of the guest weren't counted.", "Between the charges +3 and −1 this Y's Bader charge changes by only 0.07 e, so the carriers that make that difference probably lie mostly on the host's atoms."], "on HSE06": ["Our DFT code then relaxed the perfect cell and seven of the defect's structures in HSE06, on the same lattice. The perfect cell's atoms hardly moved. The valence-band top and the gap of 6.60 eV are HSE06's by our DFT code for the crystal's own cell, whose atoms were relaxed likewise, but on a k-mesh and with its symmetry kept. That narrowed the gap by 0.02 eV.", "At each structure's end our DFT code searched for a lower electronic state, with the net spin free. The atoms were held in that search, so it can miss a state that is lower only once they have moved. For the states that count it found none more than 0.03 eV lower.", "With r²SCAN, VASP also relaxed the states that are stable or nearly so in a larger supercell, of 160 atoms whose images lie 13.2 Å apart, and corrected them likewise. That changed their energies by −0.03 eV at +3, −0.02 eV at +2, +0.04 eV at +1, +0.01 eV at 0 and −0.13 eV at −1. HSE06 wasn't run in that cell, and its energies at those charges are given the same changes. A still larger cell might move a level by up to as much again, either way. Any other charge takes the change of the nearest one that was repeated without a trapped carrier. Where its own hole is spread and not trapped, that state takes the change of the one without it.", "As the Fermi level rises through the gap, the defect's charge goes from +3 to 0, then −1. (+3/0) lies 0.62 eV above the valence-band top and 5.97 eV below the conduction-band bottom. It takes more than one electron at once (negative U), and there the charge +2 lies 0.63 eV higher and +1 lies 0.56 eV higher. (0/−1) lies 1.00 eV above the valence-band top and 5.59 eV below the conduction-band bottom.", "Counting from the valence-band top, the study from r²SCAN's energies, in HSE06's gap of 6.62 eV on r²SCAN's structure, has (+3/0) unsettled at 0.41 eV; (0/−1) at 1.63 eV. That study's energy at a charge of 0 isn't plain r²SCAN's, whose self-interaction tends to spread a carrier. The trapped hole's energy is taken from its orbital, as calculated in the same structure without that carrier.", "At a charge of −1, it has 1 O at 2.03 Å and 3 N at 2.12 to 2.18 Å, where Si had 1 O at 1.62 Å and 3 N at 1.72 Å, and lies 0.4 Å off the site, and one O atom has moved 0.8 Å away from the defect's site. At a charge of 0, with one unpaired electron and 73% of the atoms' spin on one N, it has 1 O at 2.03 Å and 3 N at 2.15 to 2.50 Å, where Si had 1 O at 1.62 Å and 3 N at 1.72 Å, and lies 0.9 Å off the site, and one O atom has moved 0.8 Å away from the defect's site. At a charge of +3, it has 2 O at 2.06 to 2.42 Å and 2 N at 2.20 to 2.46 Å, where Si had 1 O at 1.62 Å and 3 N at 1.72 Å (of which 2 N are now 3.88 to 4.15 Å away), and lies 2.5 Å off the site, and one N atom has moved 1.4 Å off its site, and two N have formed a bond of 1.24 Å.", "At a charge of +1 it can rearrange, but the best such structure that was found misses being stable by 0.56 eV where it comes nearest: it has 3 N at 2.20 to 2.59 Å and 3 O at 2.38 to 2.60 Å, where Si had 1 O at 1.62 Å and 3 N at 1.72 Å (of which 1 O is now 3.86 Å away and 1 N is now 3.34 Å away), and lies 2.6 Å off the site, and one O atom has moved 0.9 Å off its site, and one N and one O have formed a bond of 1.47 Å.", "The defect's own relaxation in HSE06 gained 0.03 eV at +3, 0.05 eV at +2, 0.01 eV at +1, 0.02 eV at 0 and 0.03 eV at −1. With self-interaction taken out, the study in r²SCAN traps a hole 1.63 eV from the valence-band top, at a charge of 0. Methods can differ by half an eV or more on such a carrier, even on one structure.", "At a charge of 0 the defect can capture an electron from the conduction-band bottom, which frees 5.59 eV. The atoms then move, by 5.9 amu^½ Å in mass-weighted distance, and give 1.43 eV to phonons, so the emission peaks at 4.17 eV. Of that relaxation, 0.31 eV is the correction for the cell's size, mostly for the ions' polarisation beyond it. The motion and its forces are only those within the cell. By the forces that set off that motion, the phonons' mean energy is 79 meV. That makes the band 0.79 eV wide at half its height in the cold, and 0.83 eV at 300 K. The two states' parabolas cross 3.0 eV up, which is the classical barrier to capture without light. Any error in HSE06's gap passes into these energies. Stiff modes rule the phonons' mean energy, and far softer ones the atoms' motion, so that Huang–Rhys factor can't be trusted. This hybrid's light, as it's calculated here, wasn't checked against measurement.", "HSE06 often makes so wide a gap too narrow, by a few tenths of an eV or, in the widest, by over 2 eV, so levels may lie further from one edge or both than is given, and one just inside the true gap may be missed.", "The search can miss holes that are trapped on separate anions, and the hybrid was given a further start for them only where its notes say so, on one choice of atoms. So a state with several holes may lie lower than any here, by some tenths of an eV or more, which would move or add levels on the valence band's side."], "on DD-RSH-CAM": ["Our DFT code then relaxed the perfect cell and seven of the defect's structures in DD-RSH-CAM, on the same lattice. The perfect cell's atoms moved by up to 0.09 Å, which gained 0.27 eV, and the defect's structures were given the same moves beforehand. The valence-band top and the gap of 8.13 eV are DD-RSH-CAM's by our DFT code for the crystal's own cell, whose atoms were relaxed likewise, but on a k-mesh and with its symmetry kept. That narrowed the gap by 0.09 eV. DD-RSH-CAM's share of exact exchange falls from 100% at short range to 31% at long range, which is the inverse of the crystal's electronic permittivity, and is half way between at 0.3 Å.", "At each structure's end our DFT code searched for a lower electronic state, with the net spin free. The atoms were held in that search, so it can miss a state that is lower only once they have moved. For the states that count it found none more than 0.03 eV lower.", "With r²SCAN, VASP also relaxed the states that are stable or nearly so in a larger supercell, of 160 atoms whose images lie 13.2 Å apart, and corrected them likewise. That changed their energies by −0.03 eV at +3, −0.02 eV at +2, +0.04 eV at +1, +0.01 eV at 0 and −0.13 eV at −1. DD-RSH-CAM wasn't run in that cell, and its energies at those charges are given the same changes. A still larger cell might move a level by up to as much again, either way. Any other charge takes the change of the nearest one that was repeated without a trapped carrier. Where its own hole is spread and not trapped, that state takes the change of the one without it.", "As the Fermi level rises through the gap, the defect's charge goes from +3 to 0, then −1. (+3/0) lies 1.49 eV above the valence-band top and 6.64 eV below the conduction-band bottom. It takes more than one electron at once (negative U), and there the charge +2 lies 0.51 eV higher and +1 lies 0.58 eV higher. (0/−1) lies 2.12 eV above the valence-band top and 6.01 eV below the conduction-band bottom.", "Counting from the valence-band top, the study from r²SCAN's energies, in HSE06's gap of 6.6 eV, has (+3/0) unsettled at 0.41 eV; (0/−1) at 1.63 eV. That puts (0/−1) 4.98 eV below HSE06's conduction-band bottom. That study's energy at a charge of 0 isn't plain r²SCAN's, whose self-interaction tends to spread a carrier. The trapped hole's energy is taken from its orbital, as calculated in the same structure without that carrier.", "At a charge of −1, it has 1 O at 2.01 Å and 3 N at 2.12 to 2.17 Å, where Si had 1 O at 1.61 Å and 3 N at 1.72 Å, and lies 0.4 Å off the site, and one O atom has moved 0.8 Å away from the defect's site. At a charge of 0, with one unpaired electron and 78% of the atoms' spin on one N, it has 1 O at 2.01 Å and 3 N at 2.14 to 2.48 Å, where Si had 1 O at 1.61 Å and 3 N at 1.72 Å, and lies 0.8 Å off the site, and one O atom has moved 0.8 Å away from the defect's site. At a charge of +3, it has 2 O at 2.05 to 2.47 Å and 2 N at 2.20 to 2.49 Å, where Si had 1 O at 1.61 Å and 3 N at 1.72 Å (of which 2 N are now 3.91 to 4.18 Å away), and lies 2.5 Å off the site, and one N atom has moved 1.4 Å off its site, and two N have formed a bond of 1.22 Å.", "The defect's own relaxation in DD-RSH-CAM gained 0.13 eV at +3, 0.65 eV at +2, 0.38 eV at +1, 0.06 eV at 0 and 0.06 eV at −1. With self-interaction taken out, the study in r²SCAN traps a hole 1.63 eV from the valence-band top, at a charge of 0. Methods can differ by half an eV or more on such a carrier, even on one structure.", "At a charge of 0 the defect can capture an electron from the conduction-band bottom, which frees 6.01 eV. The atoms then move, by 5.5 amu^½ Å in mass-weighted distance, and give 1.49 eV to phonons, so the emission peaks at 4.52 eV. Of that relaxation, 0.31 eV is the correction for the cell's size, mostly for the ions' polarisation beyond it. The motion and its forces are only those within the cell. By the forces that set off that motion, the phonons' mean energy is 82 meV. That makes the band 0.82 eV wide at half its height in the cold, and 0.86 eV at 300 K. The two states' parabolas cross 3.4 eV up, which is the classical barrier to capture without light. Any error in DD-RSH-CAM's gap passes into these energies. Stiff modes rule the phonons' mean energy, and far softer ones the atoms' motion, so that Huang–Rhys factor can't be trusted. This hybrid's light, as it's calculated here, wasn't checked against measurement.", "In our tests on oxides of Zn, Cd or main-group metals, DD-RSH-CAM's gap was usually wider than the measured one, in nine of them by 0.7 eV on average. So this gap may be too wide, and levels may lie nearer one edge or both than is given.", "The search can miss holes that are trapped on separate anions, and the hybrid was given a further start for them only where its notes say so, on one choice of atoms. So a state with several holes may lie lower than any here, by some tenths of an eV or more, which would move or add levels on the valence band's side."]}, "run_times": ["HSE06 single point, with a search for lower states, in our DFT code (80 atoms): 14 s on one H200.", "HSE06 relaxation, with a search for lower states, in our DFT code (80 atoms): 10 s on one H200.", "HSE06 band edges of the host in our DFT code (10 atoms): 11 s on 16 vCPUs (AMD EPYC).", "HSE06 relaxation of the host's own cell in our DFT code (10 atoms): 100 s on 8 vCPUs (Intel Xeon).", "HSE06 band edges of the host in our DFT code (10 atoms): 27 s on 8 vCPUs (Intel Xeon).", "HSE06 relaxation, with a search for lower states, in our DFT code, 7 runs (80 atoms): 278 to 1,132 s each on 8 vCPUs (AMD EPYC, Intel Xeon).", "DD-RSH-CAM single point, with a search for lower states, in our DFT code (80 atoms): 16 s on one H200.", "DD-RSH-CAM relaxation, with a search for lower states, in our DFT code (80 atoms): 15 s on one H200.", "DD-RSH-CAM band edges of the host in our DFT code (10 atoms): 16 s on 16 vCPUs (AMD EPYC).", "DD-RSH-CAM relaxation of the host's own cell in our DFT code (10 atoms): 52 s on 8 vCPUs (AMD EPYC).", "DD-RSH-CAM band edges of the host in our DFT code (10 atoms): 79 s on 8 vCPUs (Intel Xeon).", "DD-RSH-CAM relaxation, with a search for lower states, in our DFT code, 8 runs (80 atoms): 276 to 1,807 s each on 8 vCPUs (AMD EPYC, Intel Xeon).", "HSE06 single point, with a search for lower states, in our DFT code (80 atoms): 90 s on 8 vCPUs (AMD EPYC).", "DD-RSH-CAM single point, with a search for lower states, in our DFT code (80 atoms): 133 s on 8 vCPUs (AMD EPYC).", "HSE06 single point of a reference in our DFT code, 2 runs (2 atoms): 11 to 32 s each on 8 vCPUs (AMD EPYC).", "r²SCAN single point, with a search for lower states, in our DFT code, 4 runs (80 atoms): 29 to 54 s each on 8 vCPUs (AMD EPYC).", "r²SCAN single point of a reference in our DFT code, 2 runs (2 atoms): 3 to 11 s each on 8 vCPUs (AMD EPYC, Intel Xeon)."]}